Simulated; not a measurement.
{"formula": "Li2AuSn2", "space_group": "I4_1/amd", "property": "plasma frequency and Fermi velocity", "method": {"name": "r²SCAN", "program": "The DFT code and BoltzTraP2 26.3.1", "known_error": "In our tests on 28 metals, its plasma frequencies missed the measured ones by 13% in the median and were mostly too high, most of all in the magnets Fe and FeSn, at 1.7 and 2.6 times the measured."}, "notes": ["BoltzTraP2 interpolated the bands from 638 irreducible k-points. The sums over the Fermi surface are at 300 K, without spin–orbit coupling. The plasma frequency is Drude's, unscreened. All electrons are taken to have one mean free path λ, which isn't calculated. Correlations that make electrons heavier are left out."], "structure": {"origin_choice": 2, "cell": {"a": 4.582, "c": 19.755}, "sites": [["Li", "8e", 0, 0.25, 0.0511], ["Au", "4a", 0, 0.75, 0.125], ["Sn", "8e", 0, 0.25, 0.202]], "relaxed_in": "r²SCAN", "starting_structure": "a calculated one from the Materials Project"}, "values": {"plasma_frequency_eV": 4.69, "rms_fermi_velocity_1e5_m_per_s": 8.03, "resistivity_times_mean_free_path_1e-16_ohm_m2": 19.0, "lowest_plasma_frequency_eV": 4.11, "highest_plasma_frequency_eV": 4.95, "resistivity_times_mean_free_path_along_best_axis_1e-16_ohm_m2": 17.0, "resistivity_times_mean_free_path_along_worst_axis_1e-16_ohm_m2": 25.0}, "ground_state": {"method": "r²SCAN", "program": "dft", "energy_above_hull_meV_per_atom": 0, "magnetic_order": "none"}, "notes_on_the_results": {"notes": ["The plasma frequency is 4.95 eV in the ab plane and 4.11 along c, with a root mean square of 4.69. On their own k-mesh, these sums have 0.27 states per eV and atom at the Fermi level.", "The resistivity times λ is 17.0 × 10⁻¹⁶ Ω m² in the ab plane and 25.0 along c, with a harmonic mean of 19.0."]}, "run_times": {"this_property": ["r²SCAN single point with band energies (10 atoms, 243 k-points, bands at 46 k-points): 39 s on 4 vCPUs (Intel Xeon).", "r²SCAN single point with band energies, 6 runs (10 atoms, 243 k-points): from 8 s (bands at 108 k-points) to 18 s (bands at 638 k-points) on 16 vCPUs (AMD EPYC), summing to 79 s.", "BoltzTraP2, band interpolation and Boltzmann transport, 4 runs (10 atoms): from 7 s (4 bands, 46 irreducible k-points) to 11 s (5 bands, 638 irreducible k-points) on 4 vCPUs (Intel Xeon), summing to 35 s.", "Together these used 26 vCPU-minutes."]}}